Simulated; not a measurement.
{"formula": "SrMnF5", "space_group": "C2/c", "property": "altermagnetism and spin splitting", "method": {"name": "r²SCAN+U (U = 1.7 eV on Mn)", "program": "dft", "known_error": "Its classing of a given order agreed with a second analysis for all 137 antiferromagnets in our tests, and r²SCAN overstated the largest splitting by 40% in the one metal that we set against photoemission (Yang et al., arXiv:2405.12575)."}, "notes": ["These values belong to the calculated collinear order, which may well not be the real one, and another order would have others.", "The splittings leave out spin–orbit coupling, and are between each band and the same band of the other spin at its k-point. Bands are paired in order of energy, which understates a splitting where they cross.", "A mean splitting is over a k-mesh with points where symmetry allows no splitting, which in our tests made it typically 5% too low, and can hide most of a small one.", "The remaining notes are on the crystal's structure and ground state.", "In our tests on five chlorides and bromides, the gap in r²SCAN with a U was up to 1.5 eV too narrow. We have tested no fluoride, whose gap may be several eV too narrow.", "r²SCAN+U can choose the wrong magnetic order, or give one to a crystal that really has none."], "caution": "Some of these results are doubtful; see the notes after them.", "values": {"is_altermagnet": true, "largest_spin_moment_within_a_sphere_μB": 3.25, "wave_type": "d", "mean_splitting_in_the_top_1_eV_of_filled_states_eV": 0.002, "mean_splitting_in_the_bottom_1_eV_of_empty_states_eV": 0.0, "largest_splitting_in_those_filled_states_eV": 0.004, "is_clearly_below_other_sorts_of_order": false, "best_other_order_less_best_altermagnet_meV_per_magnetic_atom": 0.0}, "structure": {"cell": {"a": 9.361, "b": 6.555, "c": 8.163, "beta": 115.99}, "sites": [["Sr", "4e", 0, 0.4528, 0.25], ["Mn", "4a", 0, 0, 0], ["F", "4e", 0, 0.075, 0.25], ["F", "8f", 0.008, 0.2889, 0.9729], ["F", "8f", 0.2166, 0.0124, 0.6103]], "relaxed_in": "r²SCAN+U (U = 1.7 eV on Mn)", "starting_structure": "a calculated one, made by putting other elements into a structure from the Materials Project or the Crystallography Open Database and relaxing it with the learned potential PET-OMat"}, "ground_state": {"method": "r²SCAN+U", "program": "dft", "energy_above_hull_meV_per_atom": 0, "magnetic_order": "antiferromagnetic"}, "notes_on_the_results": {"notes": ["In the calculated order, spins are opposed in all of the Mn–Mn pairs at 4.08 Å and in half at 5.71 Å. The real crystal's pattern can be another.", "It is an altermagnet, of d-wave type. No translation or inversion takes one spin's atoms to the other's, but a twofold rotation does. So the two spins' bands are split, with a sign that changes across two surfaces through Γ. Of the orders that were searched, the best that isn't an altermagnet lies within 0.5 meV per Mn of it, which is too close to rank. That compares the best order of each sort on the structure and k-points of the search's rougher runs, and so leaves out what each gains by relaxing. The two oppose about the same shares of the near pairs of spins, so a list of orders by those shares may show them as one. An order that alternates from cell to cell is no altermagnet. For each of the 5 distinct ways to double the cell, the one that is most like this order was also run, with no atom moved from this order's own relaxed structure. The lowest of those, which alternates across the (100) planes, lies within 0.5 meV per Mn of it, which is too close to rank. The energy that is given for the best other order counts the lowest of the doubled cells too."]}, "run_times": {"this_property": ["r²SCAN+U single point, 6 runs (spin-polarised): from 13 s (14 atoms, 96 k-points) to 24 s (28 atoms, 48 k-points) on 16 vCPUs (AMD EPYC), summing to 1.9 min."]}}